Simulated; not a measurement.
{"formula": "YPS", "space_group": "Pnma", "property": "vacancy", "of": {"defect": "S vacancy", "site": ["S", "4c", 0.4867, 0.25, 0.6888], "charge": 0}, "method": {"name": "r²SCAN supercell, relaxed in a fixed cell", "program": "dft", "known_error": "In 25 pure metals the vacancy's energy was 0.3 eV from the measured one on average and up to 1.1 eV off, and five vacancies other than O's in compounds with a gap were 0.2 to 1.1 eV too low; no alloy or metallic compound was checked, and of magnetic compounds only two oxides, whose O vacancies were 0.3 and 0.9 eV too high."}, "notes": ["It is in a supercell of 96 atoms that repeats every 10.8 Å.", "In the compound the chemical potential of S is at most its element's, and wherever it is lower, the vacancy costs less by as much.", "This functional tends to spread electrons that may really be localised, with a distortion and a deep level, and no starting structure was made to localise a single one.", "Only the neutral defect was calculated, though in a crystal with a gap a charged one may cost less.", "An element's sites are numbered in the order in which the structure lists them."], "caution": "Some of these results are doubtful; see the notes after them.", "structure": {"cell": {"a": 5.378, "b": 5.335, "c": 16.744}, "sites": [["Y", "4c", 0.0124, 0.25, 0.147], ["Y", "4c", 0.4855, 0.25, 0.8619], ["P", "8d", 0.2043, 0.5386, 0.9972], ["S", "4c", 0.0089, 0.25, 0.3162], ["S", "4c", 0.4867, 0.25, 0.6888]], "relaxed_in": "r²SCAN", "starting_structure": "a calculated one from the Materials Project"}, "values": {"formation_energy_with_its_atom_put_in_its_element_eV": 3.66, "the_same_with_no_atom_moved_eV": 4.12, "element_as": "orthorhombic S₈ (space group Fddd)", "change_of_net_moment_muB": 0.0}, "ground_state": {"method": "r²SCAN", "program": "dft", "energy_above_hull_meV_per_atom": 0, "magnetic_order": "none"}, "notes_on_the_results": {"notes": ["Of the sites that DFT relaxed, the cheapest is S2.", "Relaxing moves the nearest atoms: 5 Y by 0.17 Å outwards on average.", "The crystal's gap in r²SCAN is 0.52 eV, and the vacancy leaves 2.0 electrons in the conduction band or near it. Electrons or holes crowd the band of so small a cell, and an estimate of that, 0.26 eV, has been taken off the energy. Even so, the vacancy's energy can lie 0.5 eV from a lone one's.", "A learned potential (PET-OMat) gave DFT its first guesses, and found no other low minimum by pushing the atoms around this vacancy. Also relaxed: S1, 0.28 eV higher (its largest move is Y's 0.21 Å and its highest filled level lies about 0.7 eV above the valence band).", "The remaining notes are on the crystal's structure and ground state.", "At its size, the gap in r²SCAN is typically 20 to 40% too narrow, by our tests, and can be under half the real one."]}, "run_times": {"this_property": ["The learned potential PET-OMat, relaxations of a supercell with a vacancy (95 atoms, 2 defect positions): 41 s on 16 vCPUs (AMD EPYC).", "r²SCAN relaxation in a fixed cell, 3 runs (12 k-points): from 69 s (96 atoms, 5 steps) to 3.2 min (95 atoms, 11 steps) on 16 vCPUs (AMD EPYC), summing to 6.6 min.", "r²SCAN single point, 8 runs: from 11 s (24 atoms, 96 k-points) to 2.3 min (95 atoms, 12 k-points, spin-polarised) on 16 vCPUs (AMD EPYC), summing to 12 min.", "r²SCAN single point (24 atoms, 48 k-points): 24 s on 4 vCPUs (AMD EPYC).", "Together these used 5.1 vCPU-hours.", "Its runs, timed or not, include those on the perfect crystal, but not any shared ones behind its element's energy."]}}